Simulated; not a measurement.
{"formula": "CuNbO3", "space_group": "C2/m", "property": "a calculation that gave no result", "of": {"calculation": "band gap's change with temperature"}, "method": {"name": "the non-adiabatic theory of Allen, Heine and Cardona, with r²SCAN's electrons and harmonic phonons from displaced atoms in a supercell", "program": "VASP 6.6.1, and our DFT code for the ground state and the response to a field"}, "notes": ["The remaining notes are on the crystal's structure and ground state.", "r²SCAN binds monovalent Cu in oxides too weakly against divalent Cu and the metal, by about 0.1 eV for each Cu atom in our test against measurement. So it makes Cu₂O unstable against CuO and Cu, though the real one is stable.", "r²SCAN puts Cu's and Ag's filled d levels too high, so such a compound's gap is typically 0.8 to 1.5 eV too narrow, and can close."], "structure": {"cell": {"a": 9.545, "b": 8.549, "c": 6.746, "beta": 90.47}, "sites": [["Cu", "4g", 0, 0.1536, 0], ["Cu", "4i", 0.2184, 0, 0.2057], ["Nb", "4h", 0, 0.2015, 0.5], ["Nb", "4i", 0.2519, 0, 0.7297], ["O", "4i", 0.1287, 0, 0.4435], ["O", "4i", 0.3161, 0, 0.9803], ["O", "8j", 0.0956, 0.1636, 0.761], ["O", "8j", 0.131, 0.3381, 0.3913]], "relaxed_in": "r²SCAN", "starting_structure": "a measured one from the Crystallography Open Database"}, "ground_state": {"method": "r²SCAN", "program": "our DFT code", "energy_above_hull_meV_per_atom": 32, "magnetic_order": "none"}, "notes_on_the_results": {"notes": ["In r²SCAN it has an imaginary phonon, of 3i meV, away from Γ, so there are no harmonic vibrations to average over. So soft a mode depends on the functional and the meshes, and needn't mean that the crystal distorts. That phonon's wave vector is (1, 0, 0), in the reciprocal axes of the cell that is given."]}, "run_times": {"this_calculation": ["Our DFT code, r²SCAN single point (20 atoms, 96 k-points): 22 s on 4 vCPUs (AMD EPYC).", "Our DFT code, r²SCAN DFPT permittivity and Born charges with their ground state (20 atoms, 96 k-points, further k-points of its own for the field's response): 58 s on 16 vCPUs (AMD EPYC).", "The learned potential PET-OMAD, relaxation, and quasi-harmonic phonons in supercells (20-atom unit cell): 2.2 min on 16 vCPUs (AMD EPYC).", "The learned potential PET-MAD, relaxation, and quasi-harmonic phonons in supercells (20-atom unit cell): 2.3 min on 16 vCPUs (Intel Xeon)."]}}